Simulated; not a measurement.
{"material": "amorphous SiO₂/largely crystalline HfO₂ with an oxide layer of 50% Al and 50% Zr", "family": "dipole layers between amorphous silica and largely crystalline hafnia", "design": {"dopant": "Al", "codopant": "Zr", "share": 50}, "added_cations_1e14_per_cm2": {"Al": 3.63, "Zr": 3.63}, "method": "Learned potentials made this structure. NEP89 quenched the two films, and PET-MAD relaxed them, and then, with every mass set to 25 u, melted the middle of the stack at 5000 K, held it at 3200 K for 4.5 ps, cooled it to 1400 K in 9 ps and then to 100 K, and relaxed it. r²SCAN at 500 eV (PAW, Γ point, dipole correction) then relaxed it for up to 12 steps, towards 0.12 eV/Å. Atoms tagged 0 stayed where the potentials put them, and those tagged 2 moved as one body. The undoped stacks' and crystalline oxides' values were calculated beforehand in the DFT code, with the same PAW files. A threshold shift is the vacuum step of a blank, which is the same stack with a layer of HfO₂, less this stack's.", "check_against_measurements": "This method missed its check: for six elements, differences between mean shifts were 0.32 V off, where 0.25 was allowed and predicting no change gives 0.44. That supports a large change's direction, and not its size. The other quantities are unchecked. Measured with Al alone, in other stacks: +40 mV for each 10¹⁴/cm² (Suarez-Segovia et al., IEEE Electron Device Letters), and +0.12 V for 0.56 nm of its oxide (Zheng et al., IEEE Transactions on Electron Devices, 2022). No measured shift was compared for Zr.", "limits": "There is no silicon channel, gate metal or fixed charge, and the layer was put at the interface by hand. The potentials have no explicit long-range electrostatics. PET-MAD's energies favour large dipoles more than r²SCAN's do, so it probably exaggerates differences between layers. The slab's free faces can set its gap. The melt's height is fixed by an assumed volume for each oxide, which the added thickness mostly repeats.", "note": "This is one small glass. Its step scatters from glass to glass by 0.6 to 1.2 V, depending on the layer, so only the mean of many is a prediction. A state's shares are as the DFT code divides it among the atoms, and another division would give other shares.", "zero_of_the_shifts": "The blank only adds HfO₂ to HfO₂, which should shift nothing, yet its vacuum step lies 0.26 ± 0.05 V from that of the stack with no layer, for an unknown cause. So the zero of these shifts is unsure by about that much, and those from the blank were mostly more negative than the measured ones.", "threshold_shift_of_all_cells_V": {"mean": 0.092, "standard_error": 0.076, "cells": 128, "mean_from_the_stack_with_no_layer": 0.357}, "r2SCAN": {"vacuum_step_hafnia_less_silica_eV": -1.525, "slab_gap_eV": 4.179, "highest_filled_state_shares": {"O": 0.95, "Si": 0.0, "Hf": 0.04, "Al": 0.0, "Zr": 0.0}, "lowest_empty_state_shares": {"O": 0.37, "Si": 0.0, "Hf": 0.15, "Al": 0.02, "Zr": 0.46}, "threshold_shift_V": -0.093, "largest_force_left_eV_per_angstrom": 0.067, "dopants": {"Al": {"effective_coordination_number": 4.31, "oxygen_bond_angstrom": 1.827, "share_of_its_oxygens_on_Si": 0.35, "share_of_its_oxygens_on_Hf": 0.71}, "Zr": {"effective_coordination_number": 5.61, "oxygen_bond_angstrom": 2.093, "share_of_its_oxygens_on_Si": 0.35, "share_of_its_oxygens_on_Hf": 0.7}}, "Si_O_Si_bridges": 40, "oxygens_on_one_Si": 16, "O_O_bonds": 0}, "structure_from_the_learned_potentials": {"cell_angstrom": [10.5, 10.5, 29.0], "elements": "O O O O O O Si Si O Si Si O Si Si O O O Si O O O O O Si O Si O O O O O O Si O O Si Si Si O Si O O O O Si O O O Si O O Si Si Si O Si O O O Si O Si O O O Si O O O Si O O O Hf O Hf O O Hf O O O O O Hf Hf O O O O O O Hf O Hf O O O O Hf O O O O O O Hf Hf Hf Hf O O Hf O O O Hf Hf O O O Hf O O O Hf Hf Hf O Hf O O O Hf Hf O O Hf O O O O O Hf Al Al O O Zr O O Zr Zr O O O Zr Al O O O Al O O O O", "tags": "0100101101011100000011111000011001011101100101010000111000100011111111112112211222121222121121121111222111121211222221222121222221211211121121111111111111111111111111", "positions_angstrom": [[6.141, 8.973, 7.484], [0.309, 3.973, 13.312], [9.391, 1.949, 9.244], [10.166, 5.298, 6.438], [0.85, 7.64, 9.991], [6.963, 2.756, 8.597], [8.356, 3.209, 9.359], [3.349, 5.786, 14.364], [1.742, 6.793, 5.666], [4.73, 8.836, 10.602], [8.683, 5.002, 7.044], [0.664, 9.134, 16.043], [9.911, 4.121, 14.685], [2.9, 0.563, 14.623], [5.403, 3.307, 6.639], [3.148, 7.397, 7.843], [1.824, 9.548, 8.167], [3.17, 6.574, 6.438], [3.683, 3.306, 8.617], [4.172, 9.455, 9.234], [6.197, 9.332, 11.04], [8.551, 3.192, 14.434], [3.99, 6.754, 13.24], [3.59, 3.444, 10.318], [4.73, 7.255, 10.332], [0.199, 6.823, 6.188], [8.494, 9.266, 6.76], [4.538, 7.1, 5.71], [6.724, 8.22, 5.189], [4.329, 2.216, 11.063], [2.758, 4.459, 13.645], [7.877, 6.436, 6.823], [0.592, 8.653, 8.754], [2.124, 3.584, 11.128], [10.077, 9.801, 9.238], [8.999, 0.395, 9.749], [0.298, 7.026, 11.388], [7.09, 10.264, 12.034], [7.638, 0.006, 8.998], [8.09, 5.274, 11.375], [3.61, 1.202, 13.327], [3.407, 5.007, 6.69], [8.854, 4.558, 8.618], [1.46, 5.966, 11.918], [5.357, 8.448, 6.127], [9.406, 6.237, 11.229], [4.016, 9.436, 6.469], [7.068, 6.122, 17.64], [8.147, 7.855, 5.978], [7.968, 3.675, 6.359], [6.979, 1.038, 6.651], [7.304, 10.127, 7.472], [4.87, 1.957, 12.586], [5.373, 5.833, 10.059], [9.138, 0.263, 15.128], [4.506, 4.257, 7.606], [0.11, 7.644, 7.59], [5.345, 5.358, 8.519], [8.508, 0.23, 11.302], [3.329, 9.028, 7.918], [9.567, 7.525, 5.21], [6.842, 2.643, 6.987], [8.27, 3.714, 10.889], [7.011, 8.631, 16.208], [3.594, 9.156, 11.706], [0.188, 0.167, 15.699], [4.422, 4.755, 10.796], [7.357, 9.5, 13.419], [6.916, 5.918, 10.484], [1.644, 4.425, 12.46], [0.548, 8.192, 12.477], [3.743, 0.985, 15.911], [0.037, 3.484, 23.809], [3.66, 9.096, 18.497], [3.609, 7.595, 19.836], [0.036, 10.174, 22.284], [5.286, 9.056, 21.996], [6.952, 5.119, 20.12], [5.666, 6.657, 19.763], [5.285, 6.334, 21.797], [5.286, 3.804, 21.987], [7.034, 3.485, 23.807], [3.525, 2.417, 19.947], [8.786, 9.059, 21.991], [5.234, 1.289, 19.741], [7.036, 4.923, 22.277], [0.038, 6.29, 23.749], [0.034, 1.041, 23.761], [6.873, 2.524, 19.834], [1.785, 9.054, 21.992], [0.083, 7.774, 19.792], [3.362, 5.072, 20.208], [1.785, 7.582, 23.381], [3.74, 10.34, 20.19], [3.411, 3.954, 18.572], [8.787, 3.809, 21.995], [8.052, 0.642, 17.97], [7.588, 7.654, 19.753], [9.608, 5.67, 15.09], [7.255, 9.252, 18.398], [5.294, 1.083, 21.8], [8.786, 6.336, 21.794], [3.533, 8.73, 23.811], [7.019, 10.412, 20.147], [3.917, 8.234, 16.539], [5.085, 2.664, 17.893], [5.479, 6.862, 16.51], [1.786, 2.335, 23.386], [1.81, 6.575, 19.661], [5.285, 7.583, 23.384], [2.131, 6.8, 14.904], [0.028, 5.229, 20.148], [0.038, 4.921, 22.278], [3.536, 6.287, 23.753], [1.79, 6.331, 21.795], [0.034, 8.731, 23.808], [3.536, 10.168, 22.283], [8.551, 2.031, 16.354], [7.035, 6.291, 23.752], [7.036, 8.732, 23.81], [8.787, 1.089, 21.8], [1.705, 1.406, 19.652], [1.788, 3.802, 21.991], [1.864, 7.951, 17.919], [3.537, 3.482, 23.808], [3.537, 4.92, 22.278], [8.785, 7.586, 23.379], [5.287, 2.337, 23.382], [3.538, 1.04, 23.752], [8.683, 1.529, 19.706], [1.782, 1.082, 21.803], [5.551, 8.115, 18.36], [10.399, 0.845, 17.143], [7.036, 10.174, 22.285], [6.762, 4.312, 14.379], [10.413, 0.03, 19.984], [4.93, 5.394, 18.181], [8.786, 2.336, 23.386], [9.473, 5.853, 18.05], [10.49, 2.561, 19.818], [7.04, 1.042, 23.76], [2.062, 10.427, 18.326], [5.368, 3.228, 13.477], [0.117, 4.042, 18.312], [5.25, 1.256, 16.679], [9.162, 6.615, 19.86], [4.4, 5.404, 15.525], [6.193, 1.06, 12.398], [0.28, 9.282, 18.341], [1.837, 5.256, 18.127], [5.273, 0.07, 18.04], [2.535, 8.113, 12.941], [8.579, 6.761, 16.444], [8.693, 3.116, 18.201], [7.627, 5.199, 12.886], [10.287, 3.421, 16.147], [6.759, 4.039, 18.313], [2.219, 8.186, 16.003], [6.709, 0.965, 15.705], [9.033, 8.516, 17.632], [7.021, 3.544, 16.348], [7.468, 9.958, 15.061], [2.778, 9.403, 14.506], [1.297, 0.924, 14.779], [6.882, 6.212, 15.194], [1.807, 2.789, 18.126]]}, "structure_after_r2SCAN": {"cell_angstrom": [10.5, 10.5, 29.0], "elements": "O O O O O O Si Si O Si Si O Si Si O O O Si O O O O O Si O Si O O O O O O Si O O Si Si Si O Si O O O O Si O O O Si O O Si Si Si O Si O O O Si O Si O O O Si O O O Si O O O Hf O Hf O O Hf O O O O O Hf Hf O O O O O O Hf O Hf O O O O Hf O O O O O O Hf Hf Hf Hf O O Hf O O O Hf Hf O O O Hf O O O Hf Hf Hf O Hf O O O Hf Hf O O Hf O O O O O Hf Al Al O O Zr O O Zr Zr O O O Zr Al O O O Al O O O O", "tags": "0100101101011100000011111000011001011101100101010000111000100011111111112112211222121222121121121111222111121211222221222121222221211211121121111111111111111111111111", "positions_angstrom": [[6.141, 8.973, 7.484], [0.498, 3.845, 13.203], [9.391, 1.949, 9.244], [10.166, 5.298, 6.438], [0.901, 7.656, 9.995], [6.963, 2.756, 8.597], [8.359, 3.203, 9.348], [3.602, 5.668, 14.267], [1.742, 6.793, 5.666], [4.786, 8.814, 10.572], [8.683, 5.002, 7.044], [0.993, 8.981, 16.006], [10.144, 3.969, 14.591], [3.159, 0.429, 14.561], [5.403, 3.307, 6.639], [3.148, 7.397, 7.843], [1.824, 9.548, 8.167], [3.17, 6.574, 6.438], [3.683, 3.306, 8.617], [4.172, 9.455, 9.234], [6.271, 9.272, 10.995], [8.783, 3.06, 14.326], [4.183, 6.657, 13.128], [3.708, 3.39, 10.299], [4.757, 7.233, 10.303], [0.199, 6.823, 6.188], [8.494, 9.266, 6.76], [4.538, 7.1, 5.71], [6.724, 8.22, 5.189], [4.507, 2.18, 11.015], [2.944, 4.374, 13.549], [7.877, 6.436, 6.823], [0.592, 8.653, 8.754], [2.243, 3.482, 11.071], [10.077, 9.801, 9.238], [9.011, 0.396, 9.733], [0.403, 6.959, 11.376], [7.19, 10.166, 12.0], [7.638, 0.006, 8.998], [8.164, 5.261, 11.345], [3.775, 1.136, 13.26], [3.407, 5.007, 6.69], [8.854, 4.558, 8.618], [1.598, 5.887, 11.832], [5.357, 8.448, 6.127], [9.514, 6.171, 11.187], [4.016, 9.436, 6.469], [7.39, 5.97, 17.597], [8.147, 7.855, 5.978], [7.968, 3.675, 6.359], [6.979, 1.038, 6.651], [7.304, 10.127, 7.472], [5.031, 1.897, 12.538], [5.427, 5.816, 10.063], [9.436, 0.068, 15.063], [4.506, 4.257, 7.606], [0.11, 7.644, 7.59], [5.345, 5.358, 8.519], [8.583, 0.189, 11.285], [3.329, 9.028, 7.918], [9.567, 7.525, 5.21], [6.842, 2.643, 6.987], [8.279, 3.693, 10.875], [7.361, 8.471, 16.141], [3.683, 9.137, 11.706], [0.482, -0.004, 15.651], [4.512, 4.712, 10.803], [7.512, 9.364, 13.347], [6.973, 5.928, 10.485], [1.811, 4.349, 12.385], [0.672, 8.062, 12.525], [4.044, 0.838, 15.83], [0.426, 3.267, 23.704], [4.018, 8.9, 18.425], [3.977, 7.378, 19.74], [0.424, 9.958, 22.178], [5.675, 8.839, 21.891], [7.354, 4.936, 20.028], [6.059, 6.471, 19.662], [5.674, 6.117, 21.692], [5.675, 3.588, 21.882], [7.423, 3.268, 23.701], [3.884, 2.204, 19.834], [9.174, 8.843, 21.885], [5.6, 1.094, 19.641], [7.424, 4.706, 22.172], [0.427, 6.074, 23.643], [0.422, 0.824, 23.655], [7.228, 2.34, 19.75], [2.174, 8.838, 21.886], [0.45, 7.558, 19.704], [3.713, 4.844, 20.1], [2.174, 7.365, 23.275], [4.148, 10.121, 20.097], [3.763, 3.748, 18.461], [9.175, 3.592, 21.889], [8.365, 0.471, 17.863], [7.959, 7.472, 19.675], [9.88, 5.514, 15.009], [7.604, 9.071, 18.3], [5.682, 0.866, 21.694], [9.174, 6.12, 21.689], [3.922, 8.514, 23.705], [7.397, 10.222, 20.047], [4.264, 8.081, 16.443], [5.444, 2.476, 17.799], [5.78, 6.672, 16.452], [2.174, 2.118, 23.28], [2.186, 6.364, 19.557], [5.674, 7.367, 23.278], [2.402, 6.663, 14.866], [0.409, 5.019, 20.042], [0.427, 4.704, 22.172], [3.925, 6.071, 23.647], [2.179, 6.115, 21.689], [0.423, 8.515, 23.702], [3.924, 9.952, 22.177], [8.855, 1.857, 16.263], [7.424, 6.074, 23.646], [7.425, 8.516, 23.704], [9.176, 0.872, 21.694], [2.046, 1.227, 19.552], [2.176, 3.585, 21.885], [2.226, 7.767, 17.835], [3.926, 3.265, 23.702], [3.926, 4.704, 22.172], [9.174, 7.37, 23.274], [5.676, 2.12, 23.276], [3.927, 0.823, 23.646], [9.034, 1.336, 19.603], [2.171, 0.865, 21.697], [5.901, 7.939, 18.285], [10.711, 0.697, 17.08], [7.425, 9.958, 22.179], [6.992, 4.175, 14.331], [10.772, -0.168, 19.893], [5.272, 5.205, 18.09], [9.175, 2.12, 23.281], [9.798, 5.649, 17.972], [10.835, 2.37, 19.722], [7.429, 0.825, 23.654], [2.415, 10.235, 18.263], [5.553, 3.152, 13.429], [0.463, 3.849, 18.211], [5.558, 1.072, 16.591], [9.52, 6.412, 19.771], [4.692, 5.262, 15.388], [6.323, 0.962, 12.397], [0.633, 9.074, 18.276], [2.196, 5.068, 18.009], [5.621, -0.117, 17.933], [2.691, 7.988, 12.893], [8.887, 6.601, 16.383], [9.04, 2.92, 18.108], [7.769, 5.168, 12.869], [10.568, 3.245, 16.022], [7.129, 3.857, 18.236], [2.559, 8.055, 15.941], [7.013, 0.812, 15.616], [9.386, 8.337, 17.563], [7.341, 3.399, 16.279], [7.757, 9.797, 14.979], [3.063, 9.268, 14.457], [1.562, 0.778, 14.727], [7.184, 6.053, 15.173], [2.148, 2.599, 18.028]]}, "run_times": ["melt and quench of 2 cells with the learned potential PET-MAD, 64 runs (166 atoms): 2,160 to 4,729 s each on 4 vCPUs (Intel Xeon).", "r²SCAN relaxation, 128 runs (166 atoms): 83 to 837 s each on 16 vCPUs (AMD EPYC, Intel Xeon).", "HSE06 single point, 4 runs (166 atoms): 379 to 714 s each on 16 vCPUs (AMD EPYC, Intel Xeon)."]}